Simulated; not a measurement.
{"formula": "ZnCo2S4", "space_group": "Fd-3m", "property": "large polarons", "method": {"name": "r²SCAN, by Fröhlich's model and Feynman's solution of it, from the band masses, the Born charges and the vibrations at Γ", "program": "dft", "known_error": "In our tests on six simple semiconductors and halides, the electrons' coupling lay within 20% of the value that follows from measurements in five (listed by Devreese, arXiv:cond-mat/0004497) and was half of it in CuCl (whose measured phonon we took from memory), and holes, edges of d or f bands and compounds of Pb, Bi or Po weren't tested."}, "notes": ["Masses are in electron masses, at the polar phonons' energy from each band edge, and α is the Fröhlich coupling. The model leaves out short-range forces, which can trap a carrier whatever its α.", "Here k is in the reciprocal vectors of the cell that is given."], "caution": "Some of these results are doubtful; see the notes after them.", "values": {"electron_frohlich_coupling": 0.103, "electron_polaron_binding_meV": 2.6, "electron_polaron_mass_m_e": 0.71, "hole_frohlich_coupling": 0.212, "hole_polaron_binding_meV": 5.4, "hole_polaron_mass_m_e": 3.8, "mean_longitudinal_polar_phonon_meV": 26}, "structure": {"origin_choice": 2, "cell": {"a": 9.582}, "sites": [["Zn", "8a", 0.125, 0.125, 0.125], ["Co", "16d", 0.5, 0.5, 0.5], ["S", "32e", 0.2647, 0.2647, 0.2647]], "relaxed_in": "r²SCAN", "starting_structure": "a calculated one from the Materials Project"}, "ground_state": {"method": "r²SCAN", "program": "dft", "energy_above_hull_meV_per_atom": 5, "magnetic_order": "none"}, "notes_on_the_results": {"notes": ["ε∞ is 12.01 and ε₀ is 12.8, and 1/ε∞ − 1/ε₀, as a mean over directions, is 0.00530. The longitudinal polar modes that screen most lie between 19 and 49 meV.", "Electrons, at a point near k = (1, 0.11, 0.1): the conductivity mass is 0.70, and α uses ⟨√m⟩² = 0.68. Summed over the polar modes, α is 0.10, and with a mean phonon of 26 meV the length √(ħ/2mω) is 14.8 Å. The polaron is bound by 2.6 meV, and its mass is 0.71.", "Holes, at a point near k = (0.33, 0.33, 0): the conductivity mass is 3.7, and α uses ⟨√m⟩² = 2.9. Summed over the polar modes, α is 0.21, and with a mean phonon of 26 meV the length √(ħ/2mω) is 7.2 Å. The polaron is bound by 5.4 meV, and its mass is 3.8. With the band's anisotropy, the coupling adds to the polaron's mass, to first order, as α = 0.25 would in a round band. By direction and band, the masses run from about 1.3 to 5.2 or more, so one mass stands for them only roughly.", "Each band within 0.12 eV of an edge is calculated out to 0.4 Å⁻¹ from it, and interpolated smoothly between the calculated directions. The conductivity mass is from the carriers' mean squared speed in those bands, by Boltzmann's weights. Their kT is set to two fifths of the phonons' energy, so that a parabolic band's current would be carried at that energy.", "For the coupling and the range of masses, a band is taken as a parabola in each direction, which understates α and the polaron's mass where it flattens further out. Where it doesn't reach the phonons' energy, the parabola is fitted where it comes nearest to that, and is rough. In the coupling, a split-off band counts by its Boltzmann factor at 300 K, or is left out if it's over 0.04 eV away and flat in some direction. A polaron's mass is the conductivity mass times the factor that Feynman's whole solution gives for the ellipsoid that best fits its band.", "With so narrow a calculated gap, ε∞ and a light band's mass can be far off, and the polarons' values with them.", "The remaining notes are on the crystal's structure and ground state.", "At its size, the gap in r²SCAN is typically 20 to 40% too narrow, by our tests, and can be under half the real one."]}, "run_times": {"this_property": ["r²SCAN DFPT Γ-point phonons, permittivity and Born charges with their ground state (14 atoms, 5×5×5 k-mesh, further k-points of its own for the field's response): 58 s on 16 vCPUs (Intel Xeon).", "r²SCAN single point with band energies, 2 runs (14 atoms, 4×4×4 k-mesh): 12 s (bands at 106 k-points) and 24 s (bands at 197 k-points) on 16 vCPUs.", "r²SCAN single point with band energies, 2 runs (14 atoms, 4×4×4 k-mesh, bands at 1 k-point): 6 to 7 s each on 4 vCPUs (Intel Xeon).", "Together these used 26 vCPU-minutes."]}}